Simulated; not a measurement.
{"formula": "Bi2ZnF12", "space_group": "P-1", "property": "electronic permittivity and Born charges", "method": {"name": "HSE06 perturbation theory, with the ions held, on the structure from r²SCAN+rVV10", "program": "dft", "known_error": "In our tests of HSE06 on 19 crystals without moments, the electronic permittivity was typically 2% from the measured one, and at worst 35% too low."}, "notes": ["The indices and the reflectance, at normal incidence, hold well below the gap and above the vibrations, and the polarisability is by Clausius and Mossotti's relation. A single permittivity is a mean over directions, and the single index and the reflectance follow from the mean electronic permittivity. The principal indices are listed lowest first, and the birefringence is their spread.", "Tensors have x along a and y in the plane of a and b, and a Born tensor is that of the atom at its site's listed position, with a row for each direction of the field. An element's sites are numbered in the structure's order.", "The structure's stability wasn't tested in HSE06.", "The values leave out spin–orbit coupling.", "The remaining notes are on the crystal's structure and ground state.", "The gap of a halide in r²SCAN+rVV10 is typically 25 to 35% too narrow, by our tests."], "structure": {"cell": {"a": 4.99, "b": 5.457, "c": 8.587, "alpha": 74.2, "beta": 89.67, "gamma": 63.41}, "sites": [["Bi", "2i", 0.2636, 0.518, 0.7262], ["Zn", "1a", 0, 0, 0], ["F", "2i", 0.0074, 0.2577, 0.127], ["F", "2i", 0.0521, 0.2469, 0.4632], ["F", "2i", 0.0594, 0.2593, 0.8004], ["F", "2i", 0.4497, 0.7513, 0.0583], ["F", "2i", 0.4444, 0.7496, 0.38], ["F", "2i", 0.4662, 0.7589, 0.7134]], "relaxed_in": "r²SCAN+rVV10", "starting_structure": "a guess, made by putting other elements into another crystal's structure, and relaxing or resizing it with learned potentials"}, "values": {"electronic_permittivity": 2.49, "refractive_index": 1.58, "principal_refractive_indices": [1.576, 1.579, 1.58], "birefringence": 0.004, "reflectance_below_the_gap": 0.05, "electronic_polarisability_Å3_per_formula_unit": 15.8, "electronic_permittivity_tensor": [[2.49, 0, 0], [0, 2.49, 0], [0, 0, 2.49]], "born_charges_e": [{"site": "Bi", "mean": 4.23, "tensor": [[4.25, 0.04, 0.09], [-0.07, 4.07, 0.08], [-0.22, 0.06, 4.37]]}, {"site": "Zn", "mean": 2.56, "tensor": [[2.44, -0.1, -0.33], [0.07, 2.76, -0.09], [0.33, -0.07, 2.48]]}, {"site": "F1", "mean": -1.06, "tensor": [[-0.74, 0.11, 0.11], [0.08, -1.4, -0.56], [0.07, -0.54, -1.02]]}, {"site": "F2", "mean": -0.78, "tensor": [[-0.72, 0.04, -0.16], [0.05, -0.66, 0.08], [-0.16, 0.07, -0.96]]}, {"site": "F3", "mean": -1.08, "tensor": [[-1.31, -0.45, 0.44], [-0.41, -0.91, 0.31], [0.39, 0.28, -1.01]]}, {"site": "F4", "mean": -1.04, "tensor": [[-1.08, 0.33, -0.39], [0.32, -0.9, 0.32], [-0.4, 0.32, -1.15]]}, {"site": "F5", "mean": -0.8, "tensor": [[-0.73, 0.11, 0.11], [0.17, -0.83, -0.15], [0.15, -0.17, -0.83]]}, {"site": "F6", "mean": -0.76, "tensor": [[-0.88, -0.15, -0.03], [-0.18, -0.76, -0.03], [0.02, 0.02, -0.64]]}]}, "ground_state": {"method": "r²SCAN+rVV10", "program": "dft", "energy_above_hull_meV_per_atom": 0, "magnetic_order": "none"}, "notes_on_the_results": {"notes": ["Light that passes straight through the layers has indices of 1.576 and 1.580, which differ by 0.004."]}, "run_times": {"this_property": ["HSE06 single point (15 atoms, 24 k-points): 10 s on 16 vCPUs (AMD EPYC).", "HSE06 DFPT permittivity and Born charges with their ground state (15 atoms, 24 k-points, further k-points of its own for the field's response): 84 s on 16 vCPUs (AMD EPYC).", "Together these used 25 vCPU-minutes."]}}